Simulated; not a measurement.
{"formula": "RhPt2Ge4", "space_group": "R-3m", "property": "optical response and colour of a metal", "method": {"name": "r²SCAN", "program": "dft", "known_error": "In our tests on 21 metals, its reflectance near 633 nm missed the measured one by 4 percentage points in the median, but by 19 to 28 in copper, TiN and AuAl₂, and in an earlier test by 38 in VN."}, "notes": ["The spectrum is that of independent particles, without local fields or spin–orbit coupling. The free electrons' damping isn't calculated, but taken as 0.1 eV. The transitions between bands are smeared by 0.1 eV, and their lifetimes, which would smooth peaks and dips, are left out.", "A reflectance is a flat surface's at normal incidence, and the colour is that of its mirror reflection in daylight. They and ε are means over polarisations. The film is free-standing and has that mean ε, and the sunlight is AM1.5G. The sphere is far smaller than the wavelength, and a value for a range is a mean over photon energy. The dip is the lowest clear local minimum from 390 to 750 nm, and its place is only rough.", "The lowest plasmon is taken as the first energy at which ε₁ rises through zero with an ε₂ under 2, or under 5 if that zero is sharp. The strongest peak of energy loss can lie far higher. Over 8 eV ε₁ often grazes zero, so the plasmon can be many eV wide, and another zero could have counted. Its energy hasn't been tested against measurement."], "structure": {"cell": {"a": 3.923, "c": 27.087}, "sites": [["Rh", "3a", 0, 0, 0], ["Pt", "6c", 0, 0, 0.0995], ["Ge", "6c", 0, 0, 0.1971], ["Ge", "6c", 0, 0, 0.3772]], "relaxed_in": "r²SCAN", "starting_structure": "a calculated one from the Alexandria database"}, "values": {"unscreened_plasma_energy_of_free_electrons_eV": 5.99, "least_unscreened_plasma_energy_over_polarisations_eV": 4.56, "polarisation_of_plasmon_and_onset": "across c", "lowest_plasmon_eV": 17.84, "interband_onset_eV": null, "reflectance_percent": {"450 nm": 51, "550 nm": 48, "633 nm": 52, "650 nm": 55}, "permittivity_at_633_nm": {"ε1": -3.5, "ε2": 12}, "dip_in_reflectance": {"wavelength_nm": 580, "reflectance_percent": 46}, "interband_ε2": {"0.5 eV": 35, "0.75 eV": 37, "1 eV": 38, "1.25 eV": 30, "1.5 eV": 21, "2 eV": 12, "3 eV": 15, "5 eV": 8.6}, "plasmonic_quality_−ε1/ε2_at_633_nm": 0.29, "colour_CIELAB": {"L*": 75, "a*": 3, "b*": -3, "C*": 4}, "sunlight_absorbed_by_an_opaque_piece_percent": 38, "daylight_through_a_10_nm_film_percent": 30, "width_of_hyperbolic_range_eV": 0.0, "absorption_of_a_small_sphere_in_water_um2_per_um3": {"400 to 700 nm": 15, "700 to 1350 nm": 5.4}, "mean_interband_ε2_from_800_to_2500_nm": 33}, "ground_state": {"method": "r²SCAN", "program": "dft", "energy_above_hull_meV_per_atom": 104, "magnetic_order": "none"}, "notes_on_the_results": {"notes": ["The free electrons' plasma energy is 5.99 eV (6.6 across c and 4.6 along c). The plasmon is given for light polarised across c, where the crystal conducts best. With the transitions between bands, the lowest plasmon lies at 17.84 eV, where that polarisation's ε₁ rises through zero and ε₂, with the free electrons' part, is 0.87.", "Up to 8 eV, the mean ε₂ of the transitions between bands has a local peak of 17 at 2.6 eV. For light polarised across c, the ε₂ of the transitions between bands is already over 1 at 0.3 eV, the lowest energy that is looked at, so no onset is given. A clear window, in which it stays under 1 just above the plasmon, is looked for only where the plasmon lies under 5 eV.", "At 633 nm, by axis, ε is −7.1 + 14i across c and 3.7 + 9.7i along c. Depending on the polarisation, it reflects 60% across c and 37% along c, a contrast of 24 points by the unrounded values.", "The absorption of a small sphere of it in water has no strong, clear peak between 0.5 and 5 eV, but rises to 61 μm² per μm³ by 5 eV. The sphere's plasmon needs ε₁ near −3.5 and a small ε₂.", "From 1.75 eV to 4.42 eV, ε₁ is negative for one polarisation and positive for another. But to count as hyperbolic it has to be larger in size than ε₂ in both, and no such range is 0.05 eV wide. Within that stretch it comes nearest at 1.99 eV, where ε is −5.9 + 13i across c and 4.3 + 9.7i along c."]}, "run_times": {"this_property": ["r²SCAN single point with independent-particle optics (7 atoms, 578 k-points, 289-point k-mesh for the optics, 109 bands, k·p interpolation between the k-points): 71 s on 4 vCPUs (Intel Xeon)."]}}